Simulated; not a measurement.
{"formula": "Y5Ir3", "space_group": "P6_3/mcm", "property": "Mössbauer parameters", "of": {"nucleus": "193Ir"}, "method": {"name": "r²SCAN", "program": "dft", "known_error": "These runs use's own PAW data, which differ from the ground state's."}, "notes": ["Spin–orbit coupling is left out, which can move the gradients at and beside Ir. In our tests it moved some heavy elements' by next to nothing, and Bi's in Bi₂Se₃ by over half.", "Where the asymmetry is near 1, the signs and Vzz's axis say little.", "The remaining notes are on the crystal's structure and ground state.", "A real form can lie above another if it is made at high pressure or temperature. DFT can also misrank two forms, as r²SCAN puts rutile above anatase, and hcp Co above bcc."], "structure": {"cell": {"a": 8.307, "c": 6.257}, "sites": [["Y", "4d", "1/3", "2/3", 0], ["Y", "6g", 0.2625, 0, 0.25], ["Ir", "6g", 0.6117, 0, 0.25]], "relaxed_in": "r²SCAN", "starting_structure": "a calculated one from the Materials Project"}, "values": {"sites": {"Ir": {"isomer_shift_mm_per_s": 2.3, "quadrupole_splitting_mm_per_s": -2.13, "Vzz_1e21_V_per_m2": -12.1, "asymmetry": 0.96, "Vzz_axis": "along c"}}}, "ground_state": {"method": "r²SCAN", "program": "dft", "energy_above_hull_meV_per_atom": 49, "magnetic_order": "none"}, "notes_on_the_results": {"notes": ["The parameters are for atoms at rest. Velocities are for the γ ray of 73 keV. The splitting has the sign of eQVzz, for the ground level's tabulated quadrupole moment Q of +751 mb (Stone, IAEA, INDC(NDS)-0833, 2021).", "By Löwdin's projections in the DFT code, Ir's d orbitals hold 8.20 electrons, and dxy + dx²−y² − (dxz + dyz)/2 − dz² is −0.03, with z along the axis of Vzz. These counts move charge from anions to cations, so they compare only between sites with like neighbours, and to about 0.03 electron. A positive imbalance makes Vzz more positive, but uneven p orbitals, which aren't counted, often outweigh it.", "The isomer shift is against Ir metal, from the density at the nucleus by a straight line that is fitted to the measured shifts of 7 sites. So few sites make the known error itself unsure, and five of them are complex ions, which we calculated in salts of our own choice.", "The remaining notes are on the crystal's structure and ground state.", "The crystal lies 49 meV per atom above another structure of this formula, one from the Materials Project in space group P4/ncc."]}, "run_times": {"this_property": ["r²SCAN single point with electric field gradients (16 atoms, 640 k-points): 1.7 min on 4 vCPUs (Intel Xeon).", "r²SCAN single point with electric field gradients on a coarser k-mesh as a check (16 atoms, 288 k-points): 70 s on 4 vCPUs (Intel Xeon).", "r²SCAN single point (16 atoms, 288 k-points): 40 s on 4 vCPUs (AMD EPYC).", "Together these used 14 vCPU-minutes."]}}